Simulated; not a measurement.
{"series": "Responses to fields and strains: Al0.75Sc0.25N with 2 X on cation sites and 2 O on anion sites, in a cell of 48 formula units, stress-free", "what_changes": "the element X", "about": "These values are gathered from the members' own records, and the series may have further members that aren't given here. A pair of members is compared in the methods that have both. The methods disagree on it if two put it in opposite orders, each by more than any stated margin, and it's otherwise too close to tell if one is within that margin. Signs are counted likewise. A percentage is null where the mean size is within the margin. Agreement between methods doesn't show that they're right.", "quantities": [{"quantity": "the wurtzite phase's static permittivity along c", "methods_and_checks": ["DFT, for one domain at 0 K, from structures that the learned potential PET-MAD proposed. Each functional has its own relaxations. Against measurements, the static permittivity of stress-free cells in r²SCAN+rVV10 had errors of −35 to +15% (9 values) in AlN and its alloys."], "members": [{"member": "Mg", "r²SCAN+rVV10": 12.15, "r²SCAN": 12.16, "PBEsol": 13.0, "LDA": 12.8, "HSE06": 12.07}, {"member": "Ca", "r²SCAN+rVV10": 12.42, "r²SCAN": 12.46, "PBEsol": 13.35, "LDA": 13.11, "HSE06": 12.33}, {"member": "Zn", "r²SCAN+rVV10": 12.08, "r²SCAN": 12.1, "PBEsol": 12.89, "LDA": 12.67, "HSE06": 11.98}, {"member": "Be", "r²SCAN+rVV10": 12.08, "r²SCAN": 12.08, "PBEsol": 12.94, "LDA": 12.73, "HSE06": 11.97}], "agreement": {"margin": 0.05, "all methods": {"on_each_member's_sign": {"agree": 4, "disagree": 0}, "on_each_pair's_order": {"agree": 5, "disagree": 0, "too_close_to_tell": 1}}, "r²SCAN against r²SCAN+rVV10": {"on_each_member's_sign": {"agree": 4, "disagree": 0}, "on_each_pair's_order": {"agree": 5, "disagree": 0, "too_close_to_tell": 1}, "mean_difference": 0.0175, "mean_absolute_difference_as_percent_of_the_mean_size": 0.1, "mean_absolute_difference_in_changes_between_members_as_percent_of_their_mean_size": 11.9}, "PBEsol against r²SCAN+rVV10": {"on_each_member's_sign": {"agree": 4, "disagree": 0}, "on_each_pair's_order": {"agree": 5, "disagree": 0, "too_close_to_tell": 1}, "mean_difference": 0.862, "mean_absolute_difference_as_percent_of_the_mean_size": 7.1, "mean_absolute_difference_in_changes_between_members_as_percent_of_their_mean_size": 33.9}, "LDA against r²SCAN+rVV10": {"on_each_member's_sign": {"agree": 4, "disagree": 0}, "on_each_pair's_order": {"agree": 5, "disagree": 0, "too_close_to_tell": 1}, "mean_difference": 0.645, "mean_absolute_difference_as_percent_of_the_mean_size": 5.3, "mean_absolute_difference_in_changes_between_members_as_percent_of_their_mean_size": 27.5}, "HSE06 against r²SCAN+rVV10": {"on_each_member's_sign": {"agree": 4, "disagree": 0}, "on_each_pair's_order": {"agree": 5, "disagree": 0, "too_close_to_tell": 1}, "mean_difference": -0.095, "mean_absolute_difference_as_percent_of_the_mean_size": 0.8, "mean_absolute_difference_in_changes_between_members_as_percent_of_their_mean_size": 9.2}}}, {"quantity": "the wurtzite phase's e33, in C/m²", "methods_and_checks": ["DFT, for one domain at 0 K, from structures that the learned potential PET-MAD proposed. Each functional has its own relaxations. Against measurements, the constants e of stress-free cells in r²SCAN+rVV10 had errors of −13 to +24% (14 values) in AlN and its alloys."], "members": [{"member": "Mg", "r²SCAN+rVV10": 2.34, "r²SCAN": 2.26, "PBEsol": 2.46, "LDA": 2.59, "HSE06": 2.36}, {"member": "Ca", "r²SCAN+rVV10": 2.23, "r²SCAN": 2.15, "PBEsol": 2.37, "LDA": 2.51, "HSE06": 2.24}, {"member": "Zn", "r²SCAN+rVV10": 2.25, "r²SCAN": 2.17, "PBEsol": 2.35, "LDA": 2.48, "HSE06": 2.27}, {"member": "Be", "r²SCAN+rVV10": 2.31, "r²SCAN": 2.22, "PBEsol": 2.44, "LDA": 2.58, "HSE06": 2.32}], "agreement": {"margin": 0.015, "all methods": {"on_each_member's_sign": {"agree": 4, "disagree": 0}, "on_each_pair's_order": {"agree": 4, "disagree": 1, "too_close_to_tell": 1}}, "r²SCAN against r²SCAN+rVV10": {"on_each_member's_sign": {"agree": 4, "disagree": 0}, "on_each_pair's_order": {"agree": 6, "disagree": 0}, "mean_difference": -0.0825, "mean_absolute_difference_as_percent_of_the_mean_size": 3.6, "mean_absolute_difference_in_changes_between_members_as_percent_of_their_mean_size": 7.7}, "PBEsol against r²SCAN+rVV10": {"on_each_member's_sign": {"agree": 4, "disagree": 0}, "on_each_pair's_order": {"agree": 5, "disagree": 1}, "mean_difference": 0.123, "mean_absolute_difference_as_percent_of_the_mean_size": 5.4, "mean_absolute_difference_in_changes_between_members_as_percent_of_their_mean_size": 33.3}, "LDA against r²SCAN+rVV10": {"on_each_member's_sign": {"agree": 4, "disagree": 0}, "on_each_pair's_order": {"agree": 4, "disagree": 1, "too_close_to_tell": 1}, "mean_difference": 0.257, "mean_absolute_difference_as_percent_of_the_mean_size": 11.3, "mean_absolute_difference_in_changes_between_members_as_percent_of_their_mean_size": 43.6}, "HSE06 against r²SCAN+rVV10": {"on_each_member's_sign": {"agree": 4, "disagree": 0}, "on_each_pair's_order": {"agree": 6, "disagree": 0}, "mean_difference": 0.015, "mean_absolute_difference_as_percent_of_the_mean_size": 0.7, "mean_absolute_difference_in_changes_between_members_as_percent_of_their_mean_size": 10.3}}}, {"quantity": "the wurtzite phase's d33 with its plane clamped, in pm/V", "methods_and_checks": ["DFT, for one domain at 0 K, from structures that the learned potential PET-MAD proposed. Each functional has its own relaxations. Against measurements, the constants d of stress-free cells in r²SCAN+rVV10 had errors of −22 to +28% (9 values) in AlN and its alloys."], "members": [{"member": "Mg", "r²SCAN+rVV10": 9.92, "r²SCAN": 9.49, "PBEsol": 11.6, "LDA": 11.98, "HSE06": 10.07}, {"member": "Ca", "r²SCAN+rVV10": 9.47, "r²SCAN": 9.07, "PBEsol": 11.3, "LDA": 11.62, "HSE06": 9.64}, {"member": "Zn", "r²SCAN+rVV10": 9.11, "r²SCAN": 8.73, "PBEsol": 10.51, "LDA": 10.82, "HSE06": 9.27}, {"member": "Be", "r²SCAN+rVV10": 9.57, "r²SCAN": 9.14, "PBEsol": 11.3, "LDA": 11.67, "HSE06": 9.72}], "agreement": {"margin": 0.05, "all methods": {"on_each_member's_sign": {"agree": 4, "disagree": 0}, "on_each_pair's_order": {"agree": 5, "disagree": 0, "too_close_to_tell": 1}}, "r²SCAN against r²SCAN+rVV10": {"on_each_member's_sign": {"agree": 4, "disagree": 0}, "on_each_pair's_order": {"agree": 6, "disagree": 0}, "mean_difference": -0.41, "mean_absolute_difference_as_percent_of_the_mean_size": 4.3, "mean_absolute_difference_in_changes_between_members_as_percent_of_their_mean_size": 7.1}, "PBEsol against r²SCAN+rVV10": {"on_each_member's_sign": {"agree": 4, "disagree": 0}, "on_each_pair's_order": {"agree": 5, "disagree": 0, "too_close_to_tell": 1}, "mean_difference": 1.66, "mean_absolute_difference_as_percent_of_the_mean_size": 17.4, "mean_absolute_difference_in_changes_between_members_as_percent_of_their_mean_size": 53.0}, "LDA against r²SCAN+rVV10": {"on_each_member's_sign": {"agree": 4, "disagree": 0}, "on_each_pair's_order": {"agree": 5, "disagree": 0, "too_close_to_tell": 1}, "mean_difference": 2.0, "mean_absolute_difference_as_percent_of_the_mean_size": 21.1, "mean_absolute_difference_in_changes_between_members_as_percent_of_their_mean_size": 53.8}, "HSE06 against r²SCAN+rVV10": {"on_each_member's_sign": {"agree": 4, "disagree": 0}, "on_each_pair's_order": {"agree": 6, "disagree": 0}, "mean_difference": 0.158, "mean_absolute_difference_as_percent_of_the_mean_size": 1.7, "mean_absolute_difference_in_changes_between_members_as_percent_of_their_mean_size": 2.8}}}, {"quantity": "the wurtzite phase's thickness coupling kt², in %", "methods_and_checks": ["DFT, for one domain at 0 K, from structures that the learned potential PET-MAD proposed. Each functional has its own relaxations. Against measurements, the coupling of stress-free cells in r²SCAN+rVV10 had errors of −4 to +94% (7 values) in AlN and its alloys."], "members": [{"member": "Mg", "r²SCAN+rVV10": 17.7, "r²SCAN": 16.6, "PBEsol": 19.8, "LDA": 21.5, "HSE06": 18.2}, {"member": "Ca", "r²SCAN+rVV10": 16.1, "r²SCAN": 15.0, "PBEsol": 18.5, "LDA": 20.1, "HSE06": 16.5}, {"member": "Zn", "r²SCAN+rVV10": 16.1, "r²SCAN": 15.0, "PBEsol": 17.8, "LDA": 19.3, "HSE06": 16.5}, {"member": "Be", "r²SCAN+rVV10": 17.1, "r²SCAN": 16.0, "PBEsol": 19.4, "LDA": 21.1, "HSE06": 17.6}], "agreement": {"margin": 0.15, "all methods": {"on_each_member's_sign": {"agree": 4, "disagree": 0}, "on_each_pair's_order": {"agree": 5, "disagree": 0, "too_close_to_tell": 1}}, "r²SCAN against r²SCAN+rVV10": {"on_each_member's_sign": {"agree": 4, "disagree": 0}, "on_each_pair's_order": {"agree": 5, "disagree": 0, "too_close_to_tell": 1}, "mean_difference": -1.1, "mean_absolute_difference_as_percent_of_the_mean_size": 6.6, "mean_absolute_difference_in_changes_between_members_as_percent_of_their_mean_size": 0.0}, "PBEsol against r²SCAN+rVV10": {"on_each_member's_sign": {"agree": 4, "disagree": 0}, "on_each_pair's_order": {"agree": 5, "disagree": 0, "too_close_to_tell": 1}, "mean_difference": 2.12, "mean_absolute_difference_as_percent_of_the_mean_size": 12.7, "mean_absolute_difference_in_changes_between_members_as_percent_of_their_mean_size": 39.7}, "LDA against r²SCAN+rVV10": {"on_each_member's_sign": {"agree": 4, "disagree": 0}, "on_each_pair's_order": {"agree": 5, "disagree": 0, "too_close_to_tell": 1}, "mean_difference": 3.75, "mean_absolute_difference_as_percent_of_the_mean_size": 22.4, "mean_absolute_difference_in_changes_between_members_as_percent_of_their_mean_size": 44.8}, "HSE06 against r²SCAN+rVV10": {"on_each_member's_sign": {"agree": 4, "disagree": 0}, "on_each_pair's_order": {"agree": 5, "disagree": 0, "too_close_to_tell": 1}, "mean_difference": 0.45, "mean_absolute_difference_as_percent_of_the_mean_size": 2.7, "mean_absolute_difference_in_changes_between_members_as_percent_of_their_mean_size": 6.9}}}, {"quantity": "the wurtzite phase's C33, in GPa", "methods_and_checks": ["DFT, for one domain at 0 K, from structures that the learned potential PET-MAD proposed. Each functional has its own relaxations. Against measurements, the stiffness of stress-free cells in r²SCAN+rVV10 had errors of −16 to +14% (19 values) in AlN and its alloys."], "members": [{"member": "Mg", "r²SCAN+rVV10": 236.0, "r²SCAN": 238.0, "PBEsol": 212.0, "LDA": 217.0, "HSE06": 234.0}, {"member": "Ca", "r²SCAN+rVV10": 235.0, "r²SCAN": 237.0, "PBEsol": 210.0, "LDA": 216.0, "HSE06": 233.0}, {"member": "Zn", "r²SCAN+rVV10": 247.0, "r²SCAN": 249.0, "PBEsol": 224.0, "LDA": 230.0, "HSE06": 245.0}, {"member": "Be", "r²SCAN+rVV10": 241.0, "r²SCAN": 243.0, "PBEsol": 216.0, "LDA": 221.0, "HSE06": 239.0}], "agreement": {"margin": 1.5, "all methods": {"on_each_member's_sign": {"agree": 4, "disagree": 0}, "on_each_pair's_order": {"agree": 5, "disagree": 0, "too_close_to_tell": 1}}, "r²SCAN against r²SCAN+rVV10": {"on_each_member's_sign": {"agree": 4, "disagree": 0}, "on_each_pair's_order": {"agree": 5, "disagree": 0, "too_close_to_tell": 1}, "mean_difference": 2.0, "mean_absolute_difference_as_percent_of_the_mean_size": 0.8, "mean_absolute_difference_in_changes_between_members_as_percent_of_their_mean_size": 0.0}, "PBEsol against r²SCAN+rVV10": {"on_each_member's_sign": {"agree": 4, "disagree": 0}, "on_each_pair's_order": {"agree": 5, "disagree": 0, "too_close_to_tell": 1}, "mean_difference": -24.2, "mean_absolute_difference_as_percent_of_the_mean_size": 10.1, "mean_absolute_difference_in_changes_between_members_as_percent_of_their_mean_size": 17.1}, "LDA against r²SCAN+rVV10": {"on_each_member's_sign": {"agree": 4, "disagree": 0}, "on_each_pair's_order": {"agree": 5, "disagree": 0, "too_close_to_tell": 1}, "mean_difference": -18.8, "mean_absolute_difference_as_percent_of_the_mean_size": 7.8, "mean_absolute_difference_in_changes_between_members_as_percent_of_their_mean_size": 22.0}, "HSE06 against r²SCAN+rVV10": {"on_each_member's_sign": {"agree": 4, "disagree": 0}, "on_each_pair's_order": {"agree": 5, "disagree": 0, "too_close_to_tell": 1}, "mean_difference": -2.0, "mean_absolute_difference_as_percent_of_the_mean_size": 0.8, "mean_absolute_difference_in_changes_between_members_as_percent_of_their_mean_size": 0.0}}}]}